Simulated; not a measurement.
{"formula": "Ti5Ni2Zn4", "space_group": "Pbam", "property": "Bader charges", "method": {"name": "r²SCAN, with Bader's analysis of the density", "program": "our DFT code", "known_error": "In our tests on over 100 crystals, our DFT code's and VASP's mean charges of an element differed by 0.01 e in the median, and by about 0.3 e at most, in perchlorates, where our DFT code's match a calculation with all the electrons."}, "notes": ["Sites are numbered by element in the order of the structure's list, and are given only where an element's atoms differ by 0.05 e or more.", "A Bader charge is not an oxidation state: in a salt it's usually smaller, and in an alloy it also counts how the atoms share the space.", "Our own script averages the atoms' charges, and gives any maximum of the density on a bond between two like atoms of a non-metal or metalloid to those atoms.", "Electrons between the atoms, as in an electride, count as an atom's unless the density has a maximum there.", "The remaining notes are on the crystal's structure and ground state.", "r²SCAN can give a metal moments that are too large, or that the real one lacks, and can choose the wrong order."], "caution": "The crystal's structure or ground state is in some doubt; see the notes after the results.", "structure": {"cell": {"a": 6.802, "b": 15.744, "c": 2.984}, "sites": [["Ti", "2a", 0, 0, 0], ["Ti", "4g", 0.1337, 0.4234, 0], ["Ti", "4g", 0.2441, 0.7187, 0], ["Ni", "4h", 0.0472, 0.3063, 0.5], ["Zn", "4h", 0.0652, 0.8496, 0.5], ["Zn", "4h", 0.2048, 0.5708, 0.5]], "relaxed_in": "r²SCAN", "starting_structure": "a calculated one from the Alexandria database"}, "values": {"mean_charges_e": {"Ti": 1.2, "Ni": -1.39, "Zn": -0.81}, "charges_of_unlike_sites_e": {"Ti1": 0.98, "Ti2": 1.15, "Ti3": 1.37, "Zn1": -0.67, "Zn2": -0.94}, "mean_basin_volumes_Å3": {"Ti": 11.3, "Ni": 16.4, "Zn": 17.7}}, "ground_state": {"method": "r²SCAN", "program": "our DFT code", "energy_above_hull_meV_per_atom": 0, "magnetic_order": "ferromagnetic", "kind_of_order_is_decided_in_this_method": false}, "notes_on_the_results": {"notes": ["The remaining notes are on the crystal's structure and ground state.", "The magnetic order is undecided, since the lowest states are too close to rank with confidence."]}, "run_times": {"this_property": ["Our DFT code, r²SCAN single point with Bader charges (22 atoms, 336 k-points, spin-polarised): 3.2 min on 16 vCPUs (Intel Xeon)."]}}